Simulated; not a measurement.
{"formula": "YTaB4", "space_group": "P6/mmm", "property": "electric field gradients and quadrupole couplings", "method": {"name": "r²SCAN", "program": "dft", "known_error": "In our tests on 74 crystals, 83 quadrupole couplings of various elements lay typically 10% from the measured ones, and within 25% four times in five, though small ones can be far off."}, "notes": ["The gradients are for atoms at rest. Vzz is the tensor's principal value of largest size. A coupling is the size of eQVzz/h, for the isotope's tabulated quadrupole moment Q (Stone, IAEA, INDC(NDS)-0833, 2021).", "Spin–orbit coupling is left out, which can move the gradients at and beside Ta. In our tests it moved some heavy elements' by next to nothing, and Bi's in Bi₂Se₃ by over half."], "caution": "Some of these results are doubtful; see the notes after them.", "values": {"sites": {"Y": {"Vzz_1e21_V_per_m2": -0.85, "asymmetry": 0.0}, "Ta": {"Vzz_1e21_V_per_m2": 3.87, "asymmetry": 0.0, "isotope": "181Ta", "quadrupole_coupling_size_MHz": 297, "highest_NQR_line_MHz": 63.6}, "B": {"Vzz_1e21_V_per_m2": 0.1, "asymmetry": 0.0, "Vzz_axis": "along c", "isotope": "11B", "quadrupole_coupling_size_MHz": 0.098, "highest_NQR_line_MHz": 0.049}}}, "structure": {"cell": {"a": 3.139, "c": 7.26}, "sites": [["Y", "1a", 0, 0, 0], ["Ta", "1b", 0, 0, 0.5], ["B", "4h", "1/3", "2/3", 0.2728]], "relaxed_in": "r²SCAN", "starting_structure": "a calculated one from the Open Quantum Materials Database"}, "ground_state": {"method": "r²SCAN", "program": "dft", "energy_above_hull_meV_per_atom": 0, "magnetic_order": "none"}, "notes_on_the_results": {"notes": ["By Löwdin's projections, B's p orbital along the axis of Vzz holds 0.91 electrons, and the two across it 0.84 each on average. These counts move charge from anions to cations, so they compare only between sites with like neighbours, and to about 0.03 electron. In our tests an imbalance of under 0.2 electron followed the gradient poorly.", "At Y and Ta, a coarser mesh of k-points may change the gradient by up to a quarter, or by 0.04 × 10²¹ V/m² where it is small."]}, "run_times": {"this_property": ["r²SCAN single point with electric field gradients, 2 runs (6 atoms): 8 s (3,600 k-points) and 12 s (8,112 k-points) on 4 vCPUs (AMD EPYC).", "r²SCAN single point (6 atoms, 1,792 k-points): 6 s on 4 vCPUs (AMD EPYC).", "Together these used 1.7 vCPU-minutes."]}}